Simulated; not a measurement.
{"formula": "Y3Ru2Zn3", "space_group": "Cmcm", "property": "optical response and colour of a metal", "method": {"name": "r²SCAN", "program": "dft", "known_error": "In our tests on 21 metals, its reflectance near 633 nm missed the measured one by 4 percentage points in the median, but by 19 to 28 in copper, TiN and AuAl₂, and in an earlier test by 38 in VN."}, "notes": ["The spectrum is that of independent particles, without local fields or spin–orbit coupling. The free electrons' damping isn't calculated, but taken as 0.1 eV. The transitions between bands are smeared by 0.1 eV, and their lifetimes, which would smooth peaks and dips, are left out.", "A reflectance is a flat surface's at normal incidence, and the colour is that of its mirror reflection in daylight. They and ε are means over polarisations. The film is free-standing and has that mean ε, and the sunlight is AM1.5G. The sphere is far smaller than the wavelength, and a value for a range is a mean over photon energy.", "The lowest plasmon is taken as the first energy at which ε₁ rises through zero with an ε₂ under 2, or under 5 if that zero is sharp. The strongest peak of energy loss can lie far higher. Over 8 eV ε₁ often grazes zero, so the plasmon can be many eV wide, and another zero could have counted. Its energy hasn't been tested against measurement."], "values": {"unscreened_plasma_energy_of_free_electrons_eV": 3.13, "least_unscreened_plasma_energy_over_polarisations_eV": 2.6, "polarisation_of_plasmon_and_onset": "along a", "lowest_plasmon_eV": 13.31, "interband_onset_eV": null, "reflectance_percent": {"450 nm": 57, "550 nm": 58, "633 nm": 58, "650 nm": 57}, "permittivity_at_633_nm": {"ε1": -1.5, "ε2": 23}, "interband_ε2": {"0.5 eV": 57, "0.75 eV": 45, "1 eV": 37, "1.25 eV": 29, "1.5 eV": 26, "2 eV": 23, "3 eV": 13, "5 eV": 5.9}, "plasmonic_quality_−ε1/ε2_at_633_nm": 0.07, "colour_CIELAB": {"L*": 81, "a*": -1, "b*": 1, "C*": 1}, "sunlight_absorbed_by_an_opaque_piece_percent": 41, "daylight_through_a_10_nm_film_percent": 21, "width_of_hyperbolic_range_eV": 0.0, "absorption_of_a_small_sphere_in_water_um2_per_um3": {"400 to 700 nm": 16, "700 to 1350 nm": 4.9}, "mean_interband_ε2_from_800_to_2500_nm": 38}, "structure": {"cell": {"a": 4.389, "b": 9.898, "c": 14.762}, "sites": [["Y", "4c", 0, 0.1228, 0.25], ["Y", "8f", 0, 0.4092, 0.1029], ["Ru", "8f", 0, 0.2882, 0.5941], ["Zn", "4c", 0, 0.8169, 0.25], ["Zn", "8f", 0, 0.1161, 0.0414]], "relaxed_in": "r²SCAN", "starting_structure": "a calculated one from the Alexandria database"}, "ground_state": {"method": "r²SCAN", "program": "dft", "energy_above_hull_meV_per_atom": 48, "magnetic_order": "none"}, "notes_on_the_results": {"notes": ["The free electrons' plasma energy is 3.13 eV (3.6 along a, 2.6 along b and 3.1 along c). The plasmon is given for light polarised along a, where the crystal conducts best. That polarisation's ε₁ first rises through zero at 0.83 eV, but with an ε₂ of 48 that is too damped to count as a plasmon. The lowest zero that is sharp, or has little loss, is the plasmon at 13.31 eV.", "For light polarised along a, the ε₂ of the transitions between bands is already over 1 at 0.3 eV, the lowest energy that is looked at, so no onset is given. A clear window, in which it stays under 1 just above the plasmon, is looked for only where the plasmon lies under 5 eV.", "At 633 nm, by axis, ε is −4.6 + 22i along a, 4.0 + 23i along b and −4.0 + 23i along c. Depending on the polarisation, it reflects 59% along a, 54% along b and 60% along c, a contrast of 6 points.", "The absorption of a small sphere of it in water has no strong, clear peak between 0.5 and 5 eV, but rises to 75 μm² per μm³ by 5 eV. The sphere's plasmon needs ε₁ near −3.5 and a small ε₂.", "From 0.76 eV to 2.17 eV, ε₁ is negative for one polarisation and positive for another, and that is the widest of several such stretches. But to count as hyperbolic it has to be larger in size than ε₂ in both, and no such range is 0.05 eV wide. Within that stretch it comes nearest at 1.28 eV, where ε is −7.6 + 31i along a, 8.2 + 28i along b and −2.9 + 28i along c."]}, "run_times": {"this_property": ["r²SCAN single point with independent-particle optics (16 atoms, 240 k-points, 120-point k-mesh for the optics, 246 bands, k·p interpolation between the k-points): 2.8 min on 16 vCPUs (Intel Xeon)."]}}